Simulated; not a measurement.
{"series": "Elemental metals (further candidates)", "what_changes": "the element or its structure", "about": "These values are gathered from the members' own records, and the series may have further members that aren't given here. A pair of members is compared in the methods that have both. The methods disagree on it if two put it in opposite orders, each by more than any stated margin, and it's otherwise too close to tell if one is within that margin. Signs are counted likewise. A percentage is null where the mean size is within the margin. Agreement between methods doesn't show that they're right.", "quantities": [{"quantity": "the mean ρλ at 295 K, in 1e-16 Ω m²", "methods_and_checks": ["Plane-wave PAW DFT in our DFT code, on perfect crystals, each at its functional's own 0 K lattice."], "members": [{"member": "Li (space group Fm-3m)", "r²SCAN": 9.62, "PBEsol": 9.41, "RPBE": 9.65, "r²SCAN with spin–orbit coupling": 9.64, "LAK": 9.64, "TASK": 9.64, "HSE06": 9.63}, {"member": "Li (space group Im-3m)", "r²SCAN": 9.66, "PBEsol": 9.41, "RPBE": 9.67, "r²SCAN with spin–orbit coupling": 9.66, "LAK": 9.67, "TASK": 9.66, "HSE06": 9.67}, {"member": "Li (space group R-3m)", "r²SCAN": 9.8, "PBEsol": 9.61, "RPBE": 9.82, "r²SCAN with spin–orbit coupling": 9.8, "LAK": 9.89, "TASK": 9.81, "HSE06": 9.83}, {"member": "Mg (space group I4/mmm)", "note": "In r²SCAN it relaxed from that space group into Fm-3m (225). In PBEsol its c axis is 23% shorter than in r²SCAN, so those two methods describe unlike structures, and the main one's needn't be the real one. In RPBE its c axis is 22% shorter than in r²SCAN, so those two methods describe unlike structures, and the main one's needn't be the real one. Its lattice has imaginary harmonic phonons at 295 K in PBEsol and RPBE, of up to 7.9i meV. Whether the real crystal keeps this structure wasn't calculated.", "r²SCAN": 8.16, "PBEsol": 8.38, "RPBE": 8.6, "r²SCAN with spin–orbit coupling": 8.19, "LAK": 8.25, "TASK": 9.6, "HSE06": 7.85}, {"member": "Mg (space group Im-3m)", "note": "In r²SCAN, PBEsol and RPBE the program warned that its phonons hadn't converged with their meshes. Its lattice has imaginary harmonic phonons at 295 K in PBEsol and RPBE, of up to 4.3i meV. Whether the real crystal keeps this structure wasn't calculated.", "r²SCAN": 9.09, "PBEsol": 8.39, "RPBE": 8.6, "r²SCAN with spin–orbit coupling": 9.12, "LAK": 9.21, "TASK": 11.3, "HSE06": 8.66}, {"member": "Mg (space group P6_3/mmc)", "r²SCAN": 10.5, "PBEsol": 9.43, "RPBE": 9.68, "r²SCAN with spin–orbit coupling": 10.5, "LAK": 11.1, "TASK": 15.0, "HSE06": 10.2}, {"member": "Ca (space group Fm-3m)", "note": "In r²SCAN the search found a spin-polarised state 18 meV an atom lower, with next to no net moment on any atom. It wasn't taken, so the values are those of the state without spin. r²SCAN tends to overstate metals' magnetism, so the real crystal may have no such state.", "r²SCAN": 12.7, "PBEsol": 12.6, "RPBE": 12.5, "r²SCAN with spin–orbit coupling": 12.7, "LAK": 14.1, "TASK": 16.5, "HSE06": 12.9}, {"member": "Ca (space group Im-3m)", "note": "In r²SCAN the search found a spin-polarised state 12 meV an atom lower, with next to no net moment on any atom. It wasn't taken, so the values are those of the state without spin. r²SCAN tends to overstate metals' magnetism, so the real crystal may have no such state. Its lattice has imaginary harmonic phonons at 295 K in r²SCAN, PBEsol and RPBE, of up to 0.94i meV. Whether the real crystal keeps this structure wasn't calculated.", "r²SCAN": 11.0, "PBEsol": 15.4, "RPBE": 12.0, "r²SCAN with spin–orbit coupling": 11.0, "LAK": 10.7, "TASK": 11.8, "HSE06": 10.4}, {"member": "Ca (space group P6_3/mmc)", "note": "In r²SCAN the search found a spin-polarised state 20 meV an atom lower, with next to no net moment on any atom. It wasn't taken, so the values are those of the state without spin. r²SCAN tends to overstate metals' magnetism, so the real crystal may have no such state.", "r²SCAN": 16.4, "PBEsol": 21.2, "RPBE": 18.4, "r²SCAN with spin–orbit coupling": 16.4, "LAK": 15.7, "TASK": 13.8, "HSE06": 14.4}, {"member": "Zn (space group P6_3/mmc)", "r²SCAN": 9.45, "PBEsol": 9.13, "RPBE": 9.61, "r²SCAN with spin–orbit coupling": 9.44, "LAK": 9.8, "TASK": 9.65, "HSE06": 9.45}, {"member": "Ga (space group Cmcm)", "note": "In RPBE the program warned that its phonons hadn't converged with their meshes. Its lattice has imaginary harmonic phonons at 295 K in PBEsol and RPBE, of up to 1.3i meV. Whether the real crystal keeps this structure wasn't calculated.", "r²SCAN": 7.18, "PBEsol": 6.8, "RPBE": 7.09, "r²SCAN with spin–orbit coupling": 7.16, "LAK": 7.36, "TASK": 7.35, "HSE06": 7.08}, {"member": "Ag (space group P6_3/mmc)", "r²SCAN": 8.6, "PBEsol": 8.5, "RPBE": 8.99, "r²SCAN with spin–orbit coupling": 8.62, "LAK": 8.58, "TASK": 8.54, "HSE06": 8.64}, {"member": "In (space group I4/mmm)", "r²SCAN": 7.39, "PBEsol": 7.31, "RPBE": 8.02, "r²SCAN with spin–orbit coupling": 7.52, "LAK": 7.31, "TASK": 7.42, "HSE06": 7.34, "r²SCAN in VASP": 7.45}, {"member": "Pb (space group Fm-3m)", "note": "In r²SCAN and r²SCAN with spin–orbit coupling the program warned that its phonons hadn't converged with their meshes. Its lattice has imaginary harmonic phonons at 295 K in r²SCAN with spin–orbit coupling, of up to 1.5i meV. Whether the real crystal keeps this structure wasn't calculated.", "r²SCAN": 8.17, "PBEsol": 7.95, "RPBE": 8.76, "r²SCAN with spin–orbit coupling": 8.63, "LAK": 8.28, "TASK": 8.29, "HSE06": 8.14}, {"member": "Pb (space group P6_3/mmc)", "note": "In r²SCAN, PBEsol, RPBE and r²SCAN with spin–orbit coupling the program warned that its phonons hadn't converged with their meshes. Its lattice has imaginary harmonic phonons at 295 K in r²SCAN with spin–orbit coupling, of up to 2.7i meV. Whether the real crystal keeps this structure wasn't calculated.", "r²SCAN": 8.58, "PBEsol": 8.31, "RPBE": 9.11, "r²SCAN with spin–orbit coupling": 9.22, "LAK": 8.66, "TASK": 8.68, "HSE06": 8.56}], "agreement": {"margin": 0.05, "all methods": {"on_each_member's_sign": {"agree": 15, "disagree": 0}, "on_each_pair's_order": {"agree": 79, "disagree": 18, "too_close_to_tell": 8}}, "PBEsol against r²SCAN": {"on_each_member's_sign": {"agree": 15, "disagree": 0}, "on_each_pair's_order": {"agree": 95, "disagree": 4, "too_close_to_tell": 6}, "mean_difference": 0.369, "mean_absolute_difference_as_percent_of_the_mean_size": 9.1, "mean_absolute_difference_in_changes_between_members_as_percent_of_their_mean_size": 60.6}, "RPBE against r²SCAN": {"on_each_member's_sign": {"agree": 15, "disagree": 0}, "on_each_pair's_order": {"agree": 94, "disagree": 4, "too_close_to_tell": 7}, "mean_difference": 0.28, "mean_absolute_difference_as_percent_of_the_mean_size": 5.1, "mean_absolute_difference_in_changes_between_members_as_percent_of_their_mean_size": 30.3}, "r²SCAN with spin–orbit coupling against r²SCAN": {"on_each_member's_sign": {"agree": 15, "disagree": 0}, "on_each_pair's_order": {"agree": 100, "disagree": 1, "too_close_to_tell": 4}, "mean_difference": 0.0867, "mean_absolute_difference_as_percent_of_the_mean_size": 0.9, "mean_absolute_difference_in_changes_between_members_as_percent_of_their_mean_size": 6.6}, "LAK against r²SCAN": {"on_each_member's_sign": {"agree": 15, "disagree": 0}, "on_each_pair's_order": {"agree": 98, "disagree": 3, "too_close_to_tell": 4}, "mean_difference": 0.13, "mean_absolute_difference_as_percent_of_the_mean_size": 2.8, "mean_absolute_difference_in_changes_between_members_as_percent_of_their_mean_size": 18.7}, "TASK against r²SCAN": {"on_each_member's_sign": {"agree": 15, "disagree": 0}, "on_each_pair's_order": {"agree": 89, "disagree": 9, "too_close_to_tell": 7}, "mean_difference": 0.716, "mean_absolute_difference_as_percent_of_the_mean_size": 11.0, "mean_absolute_difference_in_changes_between_members_as_percent_of_their_mean_size": 73.2}, "HSE06 against r²SCAN": {"on_each_member's_sign": {"agree": 15, "disagree": 0}, "on_each_pair's_order": {"agree": 101, "disagree": 0, "too_close_to_tell": 4}, "mean_difference": -0.237, "mean_absolute_difference_as_percent_of_the_mean_size": 2.8, "mean_absolute_difference_in_changes_between_members_as_percent_of_their_mean_size": 19.0}}}, {"quantity": "the bulk's mean phonon-limited resistivity at 295 K, in µΩ cm", "methods_and_checks": ["Plane-wave PAW DFT in our DFT code, on perfect crystals, each at its functional's own 0 K lattice. The linearised Boltzmann equation was solved with harmonic phonons and their couplings from density-functional perturbation theory. It leaves out thermal expansion, anharmonicity, defects, and scattering by other electrons or by spins. A mean resistivity is that of the mean conductivity. A mean free path is the Fermi surface's ρλ over the resistivity, unless it's weighted by the current. This method passed its lab check on elemental metals. At room temperature the main method differed from the measured phonon-limited resistivities of 7 nonmagnetic cubic metals by 8% on average (6 too low), and gave no value for one hexagonal one. In the one magnet, whose scattering by spins it leaves out, it was 55% too low. It differed from less certain values for Ru by 13% on average (all too low)."], "members": [{"member": "Li (space group Fm-3m)", "r²SCAN": 8.75, "PBEsol": 9.72, "RPBE": 9.08}, {"member": "Li (space group Im-3m)", "r²SCAN": 9.87, "PBEsol": 11.0, "RPBE": 10.3}, {"member": "Li (space group R-3m)", "r²SCAN": 9.15, "PBEsol": 10.1, "RPBE": 9.48}, {"member": "Mg (space group I4/mmm)", "note": "In r²SCAN it relaxed from that space group into Fm-3m (225). In PBEsol its c axis is 23% shorter than in r²SCAN, so those two methods describe unlike structures, and the main one's needn't be the real one. In RPBE its c axis is 22% shorter than in r²SCAN, so those two methods describe unlike structures, and the main one's needn't be the real one. Its lattice has imaginary harmonic phonons at 295 K in PBEsol and RPBE, of up to 7.9i meV. Whether the real crystal keeps this structure wasn't calculated.", "r²SCAN": 3.29}, {"member": "Mg (space group Im-3m)", "note": "In r²SCAN, PBEsol and RPBE the program warned that its phonons hadn't converged with their meshes. Its lattice has imaginary harmonic phonons at 295 K in PBEsol and RPBE, of up to 4.3i meV. Whether the real crystal keeps this structure wasn't calculated.", "r²SCAN": 6.09}, {"member": "Mg (space group P6_3/mmc)", "r²SCAN": 4.04, "PBEsol": 3.72, "RPBE": 4.04}, {"member": "Ca (space group Fm-3m)", "note": "In r²SCAN the search found a spin-polarised state 18 meV an atom lower, with next to no net moment on any atom. It wasn't taken, so the values are those of the state without spin. r²SCAN tends to overstate metals' magnetism, so the real crystal may have no such state.", "r²SCAN": 6.03, "PBEsol": 9.96, "RPBE": 6.57}, {"member": "Ca (space group Im-3m)", "note": "In r²SCAN the search found a spin-polarised state 12 meV an atom lower, with next to no net moment on any atom. It wasn't taken, so the values are those of the state without spin. r²SCAN tends to overstate metals' magnetism, so the real crystal may have no such state. Its lattice has imaginary harmonic phonons at 295 K in r²SCAN, PBEsol and RPBE, of up to 0.94i meV. Whether the real crystal keeps this structure wasn't calculated."}, {"member": "Ca (space group P6_3/mmc)", "note": "In r²SCAN the search found a spin-polarised state 20 meV an atom lower, with next to no net moment on any atom. It wasn't taken, so the values are those of the state without spin. r²SCAN tends to overstate metals' magnetism, so the real crystal may have no such state.", "r²SCAN": 8.03, "PBEsol": 8.42, "RPBE": 7.74}, {"member": "Zn (space group P6_3/mmc)", "r²SCAN": 7.09, "PBEsol": 5.41, "RPBE": 8.1}, {"member": "Ga (space group Cmcm)", "note": "In RPBE the program warned that its phonons hadn't converged with their meshes. Its lattice has imaginary harmonic phonons at 295 K in PBEsol and RPBE, of up to 1.3i meV. Whether the real crystal keeps this structure wasn't calculated.", "r²SCAN": 9.68}, {"member": "Ag (space group P6_3/mmc)", "r²SCAN": 1.91, "PBEsol": 1.79, "RPBE": 2.34, "r²SCAN with spin–orbit coupling": 1.94}, {"member": "In (space group I4/mmm)", "r²SCAN": 10.0, "PBEsol": 7.04, "RPBE": 11.3, "r²SCAN with spin–orbit coupling": 10.5}, {"member": "Pb (space group Fm-3m)", "note": "In r²SCAN and r²SCAN with spin–orbit coupling the program warned that its phonons hadn't converged with their meshes. Its lattice has imaginary harmonic phonons at 295 K in r²SCAN with spin–orbit coupling, of up to 1.5i meV. Whether the real crystal keeps this structure wasn't calculated.", "r²SCAN": 17.8, "PBEsol": 11.0, "RPBE": 15.8}, {"member": "Pb (space group P6_3/mmc)", "note": "In r²SCAN, PBEsol, RPBE and r²SCAN with spin–orbit coupling the program warned that its phonons hadn't converged with their meshes. Its lattice has imaginary harmonic phonons at 295 K in r²SCAN with spin–orbit coupling, of up to 2.7i meV. Whether the real crystal keeps this structure wasn't calculated.", "r²SCAN": 26.6, "PBEsol": 14.5, "RPBE": 24.1}], "agreement": {"margin": 0.05, "all methods": {"on_each_member's_sign": {"agree": 11, "disagree": 0}, "on_each_pair's_order": {"agree": 45, "disagree": 9, "too_close_to_tell": 1}}, "PBEsol against r²SCAN": {"on_each_member's_sign": {"agree": 11, "disagree": 0}, "on_each_pair's_order": {"agree": 46, "disagree": 8, "too_close_to_tell": 1}, "mean_difference": -1.51, "mean_absolute_difference_as_percent_of_the_mean_size": 28.7, "mean_absolute_difference_in_changes_between_members_as_percent_of_their_mean_size": 65.8}, "RPBE against r²SCAN": {"on_each_member's_sign": {"agree": 11, "disagree": 0}, "on_each_pair's_order": {"agree": 54, "disagree": 1}, "mean_difference": -0.0382, "mean_absolute_difference_as_percent_of_the_mean_size": 8.4, "mean_absolute_difference_in_changes_between_members_as_percent_of_their_mean_size": 17.5}, "r²SCAN with spin–orbit coupling against r²SCAN": {"on_each_member's_sign": {"agree": 2, "disagree": 0}, "on_each_pair's_order": {"agree": 1, "disagree": 0}, "mean_difference": 0.265, "mean_absolute_difference_as_percent_of_the_mean_size": 4.5, "mean_absolute_difference_in_changes_between_members_as_percent_of_their_mean_size": 5.8}}}, {"quantity": "the mean resistivity of a 10 nm square line with diffuse walls at 295 K, in µΩ cm", "methods_and_checks": ["Plane-wave PAW DFT in our DFT code, on perfect crystals, each at its functional's own 0 K lattice. Each film or square line is a flawless single crystal at 295 K, with the bulk's bands, and with walls that are assumed to scatter every electron diffusely. Grain boundaries, liners, surface states and confinement are left out, so the narrowest widths only show that model's limit. It's solved in the relaxation-time approximation, in which each state takes the transport time of the nearest patch of the Fermi surface in the bulk's full Boltzmann solution for scattering by phonons. A mean is over 192 evenly spread orientations, as for long grains in series. This model passed its lab check on elemental metals' films. With diffuse faces the main method differed from 16 measured rises in resistivity of thin single-crystal films, of 6 elemental metals and nearly all from one laboratory, by 39% on average (12 too low), where our limit for passing is 50%, and gave about half of the one magnet's. It differed from 12 less certain values by a factor of 1.5 on average. An earlier study of this model missed a stricter limit on more films. Lines are unchecked. No compound has a firm check."], "members": [{"member": "Li (space group Fm-3m)", "r²SCAN": 18.5, "PBEsol": 19.2, "RPBE": 18.8}, {"member": "Li (space group Im-3m)", "r²SCAN": 20.6, "PBEsol": 21.7, "RPBE": 20.9}, {"member": "Li (space group R-3m)", "r²SCAN": 18.7, "PBEsol": 19.4, "RPBE": 19.0}, {"member": "Mg (space group I4/mmm)", "note": "In r²SCAN it relaxed from that space group into Fm-3m (225). In PBEsol its c axis is 23% shorter than in r²SCAN, so those two methods describe unlike structures, and the main one's needn't be the real one. In RPBE its c axis is 22% shorter than in r²SCAN, so those two methods describe unlike structures, and the main one's needn't be the real one. Its lattice has imaginary harmonic phonons at 295 K in PBEsol and RPBE, of up to 7.9i meV. Whether the real crystal keeps this structure wasn't calculated.", "r²SCAN": 11.3}, {"member": "Mg (space group Im-3m)", "note": "In r²SCAN, PBEsol and RPBE the program warned that its phonons hadn't converged with their meshes. Its lattice has imaginary harmonic phonons at 295 K in PBEsol and RPBE, of up to 4.3i meV. Whether the real crystal keeps this structure wasn't calculated.", "r²SCAN": 15.1}, {"member": "Mg (space group P6_3/mmc)", "r²SCAN": 14.4, "PBEsol": 13.0, "RPBE": 13.6}, {"member": "Ca (space group Fm-3m)", "note": "In r²SCAN the search found a spin-polarised state 18 meV an atom lower, with next to no net moment on any atom. It wasn't taken, so the values are those of the state without spin. r²SCAN tends to overstate metals' magnetism, so the real crystal may have no such state.", "r²SCAN": 18.4, "PBEsol": 22.3, "RPBE": 18.7}, {"member": "Ca (space group P6_3/mmc)", "note": "In r²SCAN the search found a spin-polarised state 20 meV an atom lower, with next to no net moment on any atom. It wasn't taken, so the values are those of the state without spin. r²SCAN tends to overstate metals' magnetism, so the real crystal may have no such state.", "r²SCAN": 25.7, "PBEsol": 31.8, "RPBE": 28.2}, {"member": "Zn (space group P6_3/mmc)", "r²SCAN": 16.7, "PBEsol": 14.7, "RPBE": 17.6}, {"member": "Ga (space group Cmcm)", "note": "In RPBE the program warned that its phonons hadn't converged with their meshes. Its lattice has imaginary harmonic phonons at 295 K in PBEsol and RPBE, of up to 1.3i meV. Whether the real crystal keeps this structure wasn't calculated.", "r²SCAN": 17.6}, {"member": "Ag (space group P6_3/mmc)", "r²SCAN": 10.3, "PBEsol": 10.1, "RPBE": 11.1, "r²SCAN with spin–orbit coupling": 10.3}, {"member": "In (space group I4/mmm)", "r²SCAN": 17.1, "PBEsol": 14.1, "RPBE": 19.0, "r²SCAN with spin–orbit coupling": 17.7}, {"member": "Pb (space group Fm-3m)", "note": "In r²SCAN and r²SCAN with spin–orbit coupling the program warned that its phonons hadn't converged with their meshes. Its lattice has imaginary harmonic phonons at 295 K in r²SCAN with spin–orbit coupling, of up to 1.5i meV. Whether the real crystal keeps this structure wasn't calculated.", "r²SCAN": 25.7, "PBEsol": 18.6, "RPBE": 24.2}, {"member": "Pb (space group P6_3/mmc)", "note": "In r²SCAN, PBEsol, RPBE and r²SCAN with spin–orbit coupling the program warned that its phonons hadn't converged with their meshes. Its lattice has imaginary harmonic phonons at 295 K in r²SCAN with spin–orbit coupling, of up to 2.7i meV. Whether the real crystal keeps this structure wasn't calculated.", "r²SCAN": 35.2, "PBEsol": 22.8, "RPBE": 33.1}], "agreement": {"margin": 0.2, "all methods": {"on_each_member's_sign": {"agree": 11, "disagree": 0}, "on_each_pair's_order": {"agree": 41, "disagree": 9, "too_close_to_tell": 5}}, "PBEsol against r²SCAN": {"on_each_member's_sign": {"agree": 11, "disagree": 0}, "on_each_pair's_order": {"agree": 44, "disagree": 8, "too_close_to_tell": 3}, "mean_difference": -1.24, "mean_absolute_difference_as_percent_of_the_mean_size": 17.4, "mean_absolute_difference_in_changes_between_members_as_percent_of_their_mean_size": 76.6}, "RPBE against r²SCAN": {"on_each_member's_sign": {"agree": 11, "disagree": 0}, "on_each_pair's_order": {"agree": 49, "disagree": 1, "too_close_to_tell": 5}, "mean_difference": 0.264, "mean_absolute_difference_as_percent_of_the_mean_size": 5.3, "mean_absolute_difference_in_changes_between_members_as_percent_of_their_mean_size": 20.9}, "r²SCAN with spin–orbit coupling against r²SCAN": {"on_each_member's_sign": {"agree": 2, "disagree": 0}, "on_each_pair's_order": {"agree": 1, "disagree": 0}, "mean_difference": 0.3, "mean_absolute_difference_as_percent_of_the_mean_size": 2.2, "mean_absolute_difference_in_changes_between_members_as_percent_of_their_mean_size": 8.8}}}]}